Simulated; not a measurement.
{"formula": "NiPt", "space_group": "Pmmm", "property": "magnetic ground state among collinear orders", "method": {"name": "r²SCAN", "program": "dft", "known_error": "On metals of V to Ni other than oxides and halides in our tests, it told rightly whether a magnet has a net moment or is an antiferromagnet in 82 of 96, made strong magnets' net moments 14% too large on average, and gave moments to 13 of 22 that have no magnetic order. Its competing phases and elements may have used any of our builds. Put on one zero, their energies agreed within 0.13 meV per atom in nine of ten, but about one magnetic run in fifty ended in another state."}, "notes": ["The moments are spins alone, and a site's is that within a sphere whose radius is about 0.4 of its atom's shortest bond.", "A label such as Ni1 counts that element's sites, in the structure's order.", "The values with spin–orbit coupling rest on a further run, with no atom moved and the spins started along c. All the others leave it out.", "Moments that are too large can reverse the polarisation's sign, as they do in iron.", "In our tests r²SCAN made most magnetic metals' net moments too large, a few by over half. A weak moment can be several times too large, and even a large one may not be real."], "caution": "Some of these results are doubtful; see the notes after them.", "values": {"magnetic_order": "ferromagnetic", "kind_of_order_is_decided_in_this_method": true, "net_moment_μB_per_formula_unit": 1.23, "magnetisation_T": 0.54, "site_moments_μB": {"Ni1": 0.93, "Ni2": 0.94, "Ni3": 0.93, "Ni4": 0.96, "Pt1": 0.37, "Pt2": 0.37}, "spin_polarisation_at_fermi_level_percent": -61, "with_spin_orbit": {"sizes_of_spin_moments_μB": {"Ni": 0.92, "Pt": 0.35}, "net_spin_moment_μB_per_formula_unit": 1.19}, "without_it_on_the_same_k_points": {"sizes_of_spin_moments_μB": {"Ni": 0.95, "Pt": 0.37}, "net_spin_moment_μB_per_formula_unit": 1.24}, "list_of_orders": [{"order": "parallel spins", "energy_meV_per_magnetic_atom": 0}, {"order": "spins opposed in none of the Ni4–Ni4 pairs at 2.51 Å, none of the Ni3–Ni4 pairs at 2.56 Å, all of the Ni1–Pt2 pairs at 2.64 Å, none of the Ni2–Pt2 pairs at 2.66 Å and all of the Ni1–Ni4 pairs at 2.75 Å (0.2 μB on Pt)", "energy_meV_per_magnetic_atom": 31}, {"order": "spins opposed in none of the Ni4–Ni4 pairs at 2.51 Å, none of the Ni3–Ni4 pairs at 2.56 Å, none of the Ni1–Pt2 pairs at 2.64 Å, all of the Ni2–Pt2 pairs at 2.66 Å and none of the Ni1–Ni4 pairs at 2.75 Å (0.2 μB on Pt)", "energy_meV_per_magnetic_atom": 35}, {"order": "spins opposed in all of the Ni4–Ni4 pairs at 2.51 Å, half of the Ni3–Ni4 pairs at 2.56 Å and none of the Ni1–Ni4 pairs at 2.75 Å (0.1 μB on Pt)", "energy_meV_per_magnetic_atom": 82}]}, "measured": ["Measured on Ni0.5Pt0.5 (alloy, Fm-3m): saturation moment per atom 0.22 μB (average moment per atom).", "Measured on NiPt (disordered, Fm-3m): saturation moment per atom 0.25 μB (disordered, vibrating sample magnetometer)."], "structure": {"cell": {"a": 3.692, "b": 5.355, "c": 8.02}, "sites": [["Ni", "1a", 0, 0, 0], ["Ni", "1e", 0, 0.5, 0], ["Ni", "2p", 0.5, 0.2353, 0.5], ["Ni", "2q", 0, 0, 0.3435], ["Pt", "2r", 0, 0.5, 0.3399], ["Pt", "4v", 0.5, 0.2446, 0.1682]], "relaxed_in": "r²SCAN", "starting_structure": "a calculated one from the Alexandria database"}, "ground_state": {"method": "r²SCAN", "program": "dft", "energy_above_hull_meV_per_atom": 63}, "notes_on_the_results": {"notes": ["By their coarse meshes of k-points, the list's energies can be several meV off.", "The polarisation is averaged over about 0.1 eV, and is negative since it favours the minority spin.", "The crystal lies 63 meV per atom above another structure of this formula, one from the Materials Project in space group P4/mmm.", "This is the lowest state found from 50 collinear starts. The list's distances and energies, per Ni, are from rougher runs with fewer k-points, on the structure relaxed from parallel spins. The list leaves out further states, from +37 up."]}}